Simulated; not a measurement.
{"formula": "SrTcF6", "space_group": "R-3", "property": "refractive index and optical absorption", "method": {"name": "r²SCAN by independent particles, moved to HSE06's gap, without excitons, local fields, phonons or spin–orbit coupling", "program": "dft", "known_error": "We have no test on magnets, and in our tests on 54 other crystals with direct gaps over 1.2 eV, it missed the refractive index measured below the gap by 3% on average."}, "notes": ["In a magnet one shift for all transitions is crude, and those within an ion's own shell, which colour many such crystals, are missing.", "The onsets share the error of HSE06's gap. In our one test on a magnet of a 4d or 5d metal HSE06's gap was about 2 eV wider than the measured one, and in 44 magnetic insulators of 3d metals it missed by 0.7 eV on average.", "Coordinates of k are in the reciprocal axes of the conventional cell.", "The remaining notes are on the crystal's structure and ground state.", "r²SCAN can choose the wrong magnetic order, or give one to a crystal that really has none."], "caution": "The crystal's structure or ground state is in some doubt; see the notes after the results.", "structure": {"cell": {"a": 7.131, "c": 7.048}, "sites": [["Sr", "3a", 0, 0, 0], ["Tc", "3b", 0, 0, 0.5], ["F", "18f", 0.0689, 0.2375, 0.6729]], "relaxed_in": "r²SCAN", "starting_structure": "a guess, made by putting other elements into another crystal's structure, and relaxing or resizing it with learned potentials"}, "values": {"refractive_index_at_long_wavelengths": 1.62, "electronic_permittivity": 2.64, "refractive_index_at_589_nm": 1.64, "refractive_index_at_589_nm_by_polarisation": {"across c": 1.62, "along c": 1.68}, "birefringence_at_long_wavelengths": 0.052, "birefringence_at_589_nm": 0.055, "abbe_number": 59, "onset_of_direct_absorption_at_1_per_μm_eV": 5.95, "onset_above_band_gap_eV": 1.61, "onset_of_direct_absorption_at_10_per_μm_eV": 7.04, "direct_absorption_at_589_nm_per_μm": 0, "efficiency_of_an_ideal_solar_cell_0.5_μm_thick_by_direct_absorption_percent": 0.0}, "ground_state": {"method": "r²SCAN", "program": "dft", "energy_above_hull_meV_per_atom": 0, "magnetic_order": "ferromagnetic", "kind_of_order_is_decided_in_this_method": false}, "notes_on_the_results": {"notes": ["Every transition is moved up by 1.63 eV, which makes the least direct gap 5.85 eV, as in HSE06. The band gap in HSE06 is 4.33 eV, and without a phonon or the flip of a spin nothing is absorbed between the two.", "The transition across r²SCAN's least direct gap, at the zone-boundary point k = (0.5, 0.5, 0), is forbidden or nearly so: its Kane energy 2|p|²/m is under 0.01 eV. The first transition at that point whose mean Kane energy is 1 eV or more lies 1.74 eV higher.", "The polarisations' onsets lie close together: their spread, from where one reaches 1 per μm to where all do, is 0.02 eV.", "Up to 13 eV, the mean ε₂, smoothed by 0.1 eV, has peaks of 0.19 at 6.1 eV, 2.3 at 7.9 eV, 3.1 at 9.4 eV and 3.7 at 10.3 eV.", "The remaining notes are on the crystal's structure and ground state.", "The magnetic order is undecided, since the lowest states are too close to rank with confidence.", "The gap depends on the order: in r²SCAN and on the same k-points, another state, with opposed spins and no net moment, has a gap that is 0.18 eV wider.", "Without a U, the gap in r²SCAN of a compound with moments on an open d shell can be several times too narrow."]}, "run_times": {"this_property": ["HSE06 single point with band energies (8 atoms, 81 k-points, bands at 5 k-points, spin-polarised): 23 s on 16 vCPUs (Intel Xeon).", "r²SCAN single point with independent-particle optics (8 atoms, 432 k-points, 69 bands, k·p interpolation between the k-points, spin-polarised): 91 s on 4 vCPUs (Intel Xeon).", "r²SCAN single point with independent-particle optics (8 atoms, 432 k-points, 1 k-point for the optics, 25 empty bands, spin-polarised): 52 s on 4 vCPUs (Intel Xeon).", "Together these used 16 vCPU-minutes."]}}